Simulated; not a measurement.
{"series": "COH* → CO* + H*, on the clean faces of conductors", "what_changes": "the face", "about": "These values are gathered from the members' own records, and the series may have further members that aren't given here. A pair of members is compared in the methods that have both. The methods disagree on it if two put it in opposite orders, each by more than any stated margin, and it's otherwise too close to tell if one is within that margin. Signs are counted likewise. A percentage is null where the mean size is within the margin. Agreement between methods doesn't show that they're right.", "quantities": [{"quantity": "the reaction's energy, in eV", "methods_and_checks": ["Plane-wave PAW DFT. rev-vdW-DF2 made the structures and vibrations, from starts that learned potentials proposed, and r²SCAN+rVV10, optB88-vdW and RPBE are single points on those structures. optB88-vdW is close kin to rev-vdW-DF2, so their agreement shows little, and RPBE has no dispersion, so it binds large fragments too weakly. A star marks what is adsorbed. Each fragment is alone in its cell on a clean face, where a film that grows is crowded and rough. Energies are electronic, with no zero-point energy unless they say so. Against 9 binding energies of H, O and small molecules on Ru, Rh and Ir, derived from measurements, the mean absolute error was 0.33 eV (29% of the mean size) in rev-vdW-DF2, 0.49 (43%) in r²SCAN+rVV10, 0.33 (29%) in optB88-vdW and 0.29 (25%) in RPBE. In rev-vdW-DF2, all of them were too strong. RPBE's error is mostly that of NH₃ and two alkanes, which it binds too weakly or not at all. In rev-vdW-DF2, 7 differences between them of over 0.2 eV (0.61 on average) were 25% off, and 100% had the right sign. So rev-vdW-DF2 missed our pass mark (0.2 eV and 25%, with differences under 50% off and 85% right in sign). Trends between faces are barely tested. No measured case had a halogen, a precursor or a large ligand, or was on Mo or a compound."], "members": [{"member": "Al₃Sc(111)", "rev-vdW-DF2": -0.99, "r²SCAN+rVV10": -0.95, "optB88-vdW": -1.01, "RPBE": -1.19}, {"member": "Al₃Ta(110)", "rev-vdW-DF2": -0.53, "r²SCAN+rVV10": -0.52, "optB88-vdW": -0.56, "RPBE": -0.62}, {"member": "Al₃Ti(110)", "rev-vdW-DF2": -0.79, "r²SCAN+rVV10": -0.82, "optB88-vdW": -0.78, "RPBE": -0.8}, {"member": "C49-TiSi₂(021)", "rev-vdW-DF2": -0.68, "r²SCAN+rVV10": -0.62, "optB88-vdW": -0.73, "RPBE": -0.72}, {"member": "C54-TiSi₂(111)", "rev-vdW-DF2": -1.08, "r²SCAN+rVV10": -1.13, "optB88-vdW": -1.15, "RPBE": -1.22}, {"member": "C54-TiSi₂(131)", "rev-vdW-DF2": -0.87, "r²SCAN+rVV10": -0.81, "optB88-vdW": -0.88, "RPBE": -0.84}, {"member": "Co(0001)", "rev-vdW-DF2": -0.88, "r²SCAN+rVV10": -1.07, "optB88-vdW": -0.9, "RPBE": -0.91}, {"member": "CoAl(110)", "rev-vdW-DF2": -1.27, "r²SCAN+rVV10": -1.36, "optB88-vdW": -1.32, "RPBE": -1.35}, {"member": "CoSi(100)", "rev-vdW-DF2": -1.71, "r²SCAN+rVV10": -1.8, "optB88-vdW": -1.73, "RPBE": -1.79}, {"member": "CoSi₂(110)", "rev-vdW-DF2": -1.27, "r²SCAN+rVV10": -1.28, "optB88-vdW": -1.36, "RPBE": -1.36}, {"member": "CoSi₂(111)", "rev-vdW-DF2": -1.36, "r²SCAN+rVV10": -1.51, "optB88-vdW": -1.37, "RPBE": -1.45}, {"member": "CsCl-type RuSi(110)", "rev-vdW-DF2": -1.25, "r²SCAN+rVV10": -1.32, "optB88-vdW": -1.3, "RPBE": -1.5}, {"member": "D0₂₃-ZrAl₃(110)", "rev-vdW-DF2": -0.93, "r²SCAN+rVV10": -0.91, "optB88-vdW": -0.94, "RPBE": -1.16}, {"member": "HfN(100)", "rev-vdW-DF2": -1.41, "r²SCAN+rVV10": -1.46, "optB88-vdW": -1.6, "RPBE": -1.86}, {"member": "HfSi(210)", "rev-vdW-DF2": -0.74, "r²SCAN+rVV10": -0.73, "optB88-vdW": -0.76, "RPBE": -0.73}, {"member": "Ir(100)", "rev-vdW-DF2": -0.85, "r²SCAN+rVV10": -0.93, "optB88-vdW": -0.96, "RPBE": -1.01}, {"member": "Ir(111)", "rev-vdW-DF2": -0.7, "r²SCAN+rVV10": -0.79, "optB88-vdW": -0.8, "RPBE": -0.86}, {"member": "Ir(211)", "rev-vdW-DF2": -1.14, "r²SCAN+rVV10": -1.26, "optB88-vdW": -1.18, "RPBE": -1.26}, {"member": "IrAl(110)", "rev-vdW-DF2": -1.5, "r²SCAN+rVV10": -1.59, "optB88-vdW": -1.57, "RPBE": -1.59}, {"member": "IrSi(011)", "rev-vdW-DF2": -1.03, "r²SCAN+rVV10": -1.17, "optB88-vdW": -0.99, "RPBE": -0.98}, {"member": "MnP-type RhSi(011)", "rev-vdW-DF2": -1.38, "r²SCAN+rVV10": -1.4, "optB88-vdW": -1.47, "RPBE": -1.42}, {"member": "Mo(110)", "rev-vdW-DF2": -0.84, "r²SCAN+rVV10": -0.91, "optB88-vdW": -0.87, "RPBE": -0.78}, {"member": "Mo(111)", "rev-vdW-DF2": -0.92, "r²SCAN+rVV10": -1.0, "optB88-vdW": -0.97, "RPBE": -0.99}, {"member": "Mo(321)", "rev-vdW-DF2": -1.18, "r²SCAN+rVV10": -1.27, "optB88-vdW": -1.23, "RPBE": -1.24}, {"member": "Mo₃Si(110)", "rev-vdW-DF2": -1.05, "r²SCAN+rVV10": -1.1, "optB88-vdW": -1.09, "RPBE": -1.1}, {"member": "Mo₅Si₃(110)", "rev-vdW-DF2": -0.81, "r²SCAN+rVV10": -0.83, "optB88-vdW": -0.86, "RPBE": -0.84}, {"member": "NbSi₂(10-12)", "rev-vdW-DF2": -0.93, "r²SCAN+rVV10": -0.94, "optB88-vdW": -0.95, "RPBE": -1.05}, {"member": "Ni(111)", "rev-vdW-DF2": -1.0, "r²SCAN+rVV10": -1.08, "optB88-vdW": -1.02, "RPBE": -1.0}, {"member": "NiAl(100)", "rev-vdW-DF2": -1.31, "r²SCAN+rVV10": -1.49, "optB88-vdW": -1.39, "RPBE": -0.93}, {"member": "NiAl(110)", "rev-vdW-DF2": -1.04, "r²SCAN+rVV10": -1.18, "optB88-vdW": -1.05, "RPBE": -1.15}, {"member": "NiSi(010)", "rev-vdW-DF2": -0.73, "r²SCAN+rVV10": -0.77, "optB88-vdW": -0.78, "RPBE": -0.83}, {"member": "NiSi(111)", "rev-vdW-DF2": -0.89, "r²SCAN+rVV10": -0.91, "optB88-vdW": -0.99, "RPBE": -1.1}, {"member": "NiSi₂(111)", "rev-vdW-DF2": -0.66, "r²SCAN+rVV10": -0.86, "optB88-vdW": -0.71, "RPBE": -0.81}, {"member": "Ni₂Al₃(10-11)", "rev-vdW-DF2": -0.61, "r²SCAN+rVV10": -0.7, "optB88-vdW": -0.71, "RPBE": -0.43}, {"member": "Pt(111)", "rev-vdW-DF2": -0.48, "r²SCAN+rVV10": -0.52, "optB88-vdW": -0.47, "RPBE": -0.48}, {"member": "PtSi(011)", "note": "COH* moves an atom of the slab by 0.8 Å, so it doesn't simply lie on the face as that was cut.", "rev-vdW-DF2": -1.1, "r²SCAN+rVV10": -1.2, "optB88-vdW": -1.13, "RPBE": -1.28}, {"member": "Rh(100)", "rev-vdW-DF2": -0.64, "r²SCAN+rVV10": -0.69, "optB88-vdW": -0.73, "RPBE": -0.74}, {"member": "Rh(111)", "rev-vdW-DF2": -0.71, "r²SCAN+rVV10": -0.77, "optB88-vdW": -0.72, "RPBE": -0.72}, {"member": "Rh(211)", "rev-vdW-DF2": -0.88, "r²SCAN+rVV10": -0.94, "optB88-vdW": -0.95, "RPBE": -0.97}, {"member": "RhAl(110)", "rev-vdW-DF2": -1.5, "r²SCAN+rVV10": -1.62, "optB88-vdW": -1.55, "RPBE": -1.59}, {"member": "Ru(0001)", "rev-vdW-DF2": -0.74, "r²SCAN+rVV10": -0.82, "optB88-vdW": -0.79, "RPBE": -0.88}, {"member": "Ru(10-11)", "rev-vdW-DF2": -0.59, "r²SCAN+rVV10": -0.64, "optB88-vdW": -0.6, "RPBE": -0.6}, {"member": "Ru(10-15)", "rev-vdW-DF2": -1.0, "r²SCAN+rVV10": -1.1, "optB88-vdW": -1.04, "RPBE": -0.91}, {"member": "RuAl(100)", "rev-vdW-DF2": -0.9, "r²SCAN+rVV10": -0.85, "optB88-vdW": -1.01, "RPBE": -1.25}, {"member": "RuAl(110)", "rev-vdW-DF2": -1.07, "r²SCAN+rVV10": -1.1, "optB88-vdW": -1.13, "RPBE": -1.18}, {"member": "ScSi(010)", "rev-vdW-DF2": -1.42, "r²SCAN+rVV10": -1.42, "optB88-vdW": -1.46, "RPBE": -1.55}, {"member": "TaSi₂(10-12)", "rev-vdW-DF2": -0.76, "r²SCAN+rVV10": -0.86, "optB88-vdW": -0.79, "RPBE": -0.92}, {"member": "TiN(100)", "rev-vdW-DF2": -0.77, "r²SCAN+rVV10": -0.86, "optB88-vdW": -0.95, "RPBE": -1.05}, {"member": "Ti₅Si₃(0001)", "note": "COH* has no spin in r²SCAN+rVV10, which would make the slab a stronger magnet. Its energy includes rev-vdW-DF2's change with spin less the clean slab's, of -0.01 eV. COH* had the program's warning on its electronic state: unconfirmed state. CO* has no spin in r²SCAN+rVV10, which would make the slab a stronger magnet. Its energy includes rev-vdW-DF2's change with spin less the clean slab's, of -0.01 eV. CO* had the program's warning on its electronic state: unconfirmed state. H* has no spin in r²SCAN+rVV10, which would make the slab a stronger magnet. Its energy includes rev-vdW-DF2's change with spin less the clean slab's, of -0.03 eV. H* had the program's warning on its electronic state: changed order, unconfirmed state.", "rev-vdW-DF2": -2.07, "r²SCAN+rVV10": -2.13, "optB88-vdW": -2.07, "RPBE": -1.91}, {"member": "W(110)", "rev-vdW-DF2": -0.69, "r²SCAN+rVV10": -0.82, "optB88-vdW": -0.7, "RPBE": -0.63}, {"member": "ZrSi₂(021)", "rev-vdW-DF2": -0.85, "r²SCAN+rVV10": -0.81, "optB88-vdW": -0.93, "RPBE": -0.88}, {"member": "hexagonal MoSi₂(10-11)", "rev-vdW-DF2": -0.97, "r²SCAN+rVV10": -1.02, "optB88-vdW": -1.0, "RPBE": -1.03}, {"member": "tetragonal MoSi₂(110)", "rev-vdW-DF2": -0.8, "r²SCAN+rVV10": -0.69, "optB88-vdW": -0.85, "RPBE": -0.86}, {"member": "tetragonal MoSi₂(112)", "rev-vdW-DF2": -0.4, "r²SCAN+rVV10": -0.32, "optB88-vdW": -0.47, "RPBE": -0.51}, {"member": "tetragonal WSi₂(112)", "rev-vdW-DF2": -0.54, "r²SCAN+rVV10": -0.5, "optB88-vdW": -0.62, "RPBE": -0.66}, {"member": "β-Mo₂N(001)", "rev-vdW-DF2": -0.72, "r²SCAN+rVV10": -0.72, "optB88-vdW": -0.7, "RPBE": -0.7}, {"member": "γ-TiAl(110)", "rev-vdW-DF2": -0.92, "r²SCAN+rVV10": -0.92, "optB88-vdW": -0.94, "RPBE": -0.78}, {"member": "δ-Ni₂Si(100)", "rev-vdW-DF2": -1.57, "r²SCAN+rVV10": -1.61, "optB88-vdW": -1.62, "RPBE": -1.72}, {"member": "ε-TaN(10-11)", "rev-vdW-DF2": -1.1, "r²SCAN+rVV10": -1.15, "optB88-vdW": -1.11, "RPBE": -0.79}, {"member": "η₂-CuAl(001)", "rev-vdW-DF2": -0.78, "r²SCAN+rVV10": -0.75, "optB88-vdW": -0.85, "RPBE": -1.13}, {"member": "θ-CuAl₂(001)", "rev-vdW-DF2": -0.2, "r²SCAN+rVV10": -0.06, "optB88-vdW": -0.3, "RPBE": 0.04}, {"member": "θ-CuAl₂(101)", "rev-vdW-DF2": -0.71, "r²SCAN+rVV10": -0.86, "optB88-vdW": -0.69, "RPBE": -0.83}], "agreement": {"margin": 0.05, "all methods but RPBE": {"on_each_member's_sign": {"agree": 62, "disagree": 0}, "on_each_pair's_order": {"agree": 1518, "disagree": 44, "too_close_to_tell": 329}}, "all methods": {"on_each_member's_sign": {"agree": 61, "disagree": 0, "too_close_to_tell": 1}, "on_each_pair's_order": {"agree": 1379, "disagree": 176, "too_close_to_tell": 336}}, "r²SCAN+rVV10 against rev-vdW-DF2": {"on_each_member's_sign": {"agree": 62, "disagree": 0}, "on_each_pair's_order": {"agree": 1577, "disagree": 19, "too_close_to_tell": 295}, "mean_difference": -0.0485, "mean_absolute_difference_as_percent_of_the_mean_size": 7.4, "mean_absolute_difference_in_changes_between_members_as_percent_of_their_mean_size": 21.7}, "optB88-vdW against rev-vdW-DF2": {"on_each_member's_sign": {"agree": 62, "disagree": 0}, "on_each_pair's_order": {"agree": 1621, "disagree": 2, "too_close_to_tell": 268}, "mean_difference": -0.0474, "mean_absolute_difference_as_percent_of_the_mean_size": 5.3, "mean_absolute_difference_in_changes_between_members_as_percent_of_their_mean_size": 12.7}, "RPBE against rev-vdW-DF2": {"on_each_member's_sign": {"agree": 61, "disagree": 0, "too_close_to_tell": 1}, "on_each_pair's_order": {"agree": 1478, "disagree": 106, "too_close_to_tell": 307}, "mean_difference": -0.0673, "mean_absolute_difference_as_percent_of_the_mean_size": 12.9, "mean_absolute_difference_in_changes_between_members_as_percent_of_their_mean_size": 41.4}}}, {"quantity": "the barrier, as the rise from the reactants to the highest of them, the top and the products, in eV", "methods_and_checks": ["Plane-wave PAW DFT. rev-vdW-DF2 made the structures and vibrations, from starts that learned potentials proposed, and r²SCAN+rVV10, optB88-vdW and RPBE are single points on those structures. optB88-vdW is close kin to rev-vdW-DF2, so their agreement shows little, and RPBE has no dispersion, so it binds large fragments too weakly. A star marks what is adsorbed. Each fragment is alone in its cell on a clean face, where a film that grows is crowded and rough. Energies are electronic, with no zero-point energy unless they say so. Against 15 barriers of small molecules on Ru, Rh, Ir and NiAl, derived from measurements (three are those of functionals that match molecular beams, one of them RPBE), the mean absolute error was 0.41 eV (46% of the mean size) in rev-vdW-DF2, 0.50 (55%) in r²SCAN+rVV10, 0.35 (39%) in optB88-vdW and 0.16 (18%) in RPBE. On average rev-vdW-DF2 put the 7 from the gas 0.56 eV (77%) too low, the 5 splittings on the surface 0.29 eV (31%) too low and the 3 recombinations 0.28 eV (22%) too high. In rev-vdW-DF2, 29 differences between them of over 0.2 eV (0.87 on average) were 58% off, and 86% had the right sign. So rev-vdW-DF2 missed our pass mark (0.2 eV and 25%, with differences under 50% off and 85% right in sign). RPBE met it. Trends between faces are barely tested. No measured case had a halogen, a precursor or a large ligand, or was on Mo or a silicide."], "members": [{"member": "Al₃Sc(111)", "rev-vdW-DF2": 0.55, "r²SCAN+rVV10": 0.63, "optB88-vdW": 0.58, "RPBE": 0.59}, {"member": "Al₃Ta(110)", "note": "The minimum just after the top lies 0.33 eV below the products apart, so the way back from there is that much higher.", "rev-vdW-DF2": 0.78, "r²SCAN+rVV10": 0.86, "optB88-vdW": 0.81, "RPBE": 0.81}, {"member": "Al₃Ti(110)", "rev-vdW-DF2": 0.68, "r²SCAN+rVV10": 0.72, "optB88-vdW": 0.7, "RPBE": 0.83}, {"member": "C49-TiSi₂(021)", "rev-vdW-DF2": 0.63, "r²SCAN+rVV10": 0.8, "optB88-vdW": 0.65, "RPBE": 0.81}, {"member": "C54-TiSi₂(111)", "rev-vdW-DF2": 0.56, "r²SCAN+rVV10": 0.65, "optB88-vdW": 0.58, "RPBE": 0.73}, {"member": "C54-TiSi₂(131)", "rev-vdW-DF2": 0.64, "r²SCAN+rVV10": 0.71, "optB88-vdW": 0.68, "RPBE": 0.69}, {"member": "Co(0001)", "rev-vdW-DF2": 0.99, "r²SCAN+rVV10": 0.99, "optB88-vdW": 1.03, "RPBE": 1.1}, {"member": "CoAl(110)", "rev-vdW-DF2": 0.89, "r²SCAN+rVV10": 0.98, "optB88-vdW": 0.93, "RPBE": 0.97}, {"member": "CoSi(100)", "note": "The saddle's mode hardly changes the reacting O–H distance, so it's mainly another motion, such as a turn, a slide or an approach to the slab. On a rigid slab the saddle has no imaginary mode, so its lowest one is left out of the rates.", "rev-vdW-DF2": 0.21, "r²SCAN+rVV10": 0.23, "optB88-vdW": 0.25, "RPBE": 0.27}, {"member": "CoSi₂(110)", "rev-vdW-DF2": 0.64, "r²SCAN+rVV10": 0.68, "optB88-vdW": 0.69, "RPBE": 0.74}, {"member": "CoSi₂(111)", "rev-vdW-DF2": 0.52, "r²SCAN+rVV10": 0.6, "optB88-vdW": 0.53, "RPBE": 0.59}, {"member": "CsCl-type RuSi(110)", "rev-vdW-DF2": 0.74, "r²SCAN+rVV10": 0.82, "optB88-vdW": 0.74, "RPBE": 0.62}, {"member": "D0₂₃-ZrAl₃(110)", "rev-vdW-DF2": 0.52, "r²SCAN+rVV10": 0.63, "optB88-vdW": 0.52, "RPBE": 0.54}, {"member": "HfN(100)", "rev-vdW-DF2": 0.82, "r²SCAN+rVV10": 0.88, "optB88-vdW": 0.84, "RPBE": 0.88}, {"member": "HfSi(210)", "rev-vdW-DF2": 0.59, "r²SCAN+rVV10": 0.68, "optB88-vdW": 0.64, "RPBE": 0.62}, {"member": "Ir(100)", "rev-vdW-DF2": 0.84, "r²SCAN+rVV10": 0.91, "optB88-vdW": 0.81, "RPBE": 0.89}, {"member": "Ir(111)", "rev-vdW-DF2": 1.08, "r²SCAN+rVV10": 1.15, "optB88-vdW": 1.11, "RPBE": 1.13}, {"member": "Ir(211)", "rev-vdW-DF2": 0.42, "r²SCAN+rVV10": 0.46, "optB88-vdW": 0.46, "RPBE": 0.61}, {"member": "IrAl(110)", "note": "The saddle's mode hardly changes the reacting O–H distance, so it's mainly another motion, such as a turn, a slide or an approach to the slab.", "rev-vdW-DF2": 0.83, "r²SCAN+rVV10": 0.82, "optB88-vdW": 0.81, "RPBE": 0.82}, {"member": "IrSi(011)", "rev-vdW-DF2": 0.58, "r²SCAN+rVV10": 0.5, "optB88-vdW": 0.72, "RPBE": 0.81}, {"member": "MnP-type RhSi(011)", "rev-vdW-DF2": 0.33, "r²SCAN+rVV10": 0.4, "optB88-vdW": 0.37, "RPBE": 0.46}, {"member": "Mo(110)", "rev-vdW-DF2": 0.88, "r²SCAN+rVV10": 0.94, "optB88-vdW": 0.91, "RPBE": 0.98}, {"member": "Mo(111)", "rev-vdW-DF2": 0.38, "r²SCAN+rVV10": 0.42, "optB88-vdW": 0.41, "RPBE": 0.41}, {"member": "Mo(321)", "rev-vdW-DF2": 0.48, "r²SCAN+rVV10": 0.54, "optB88-vdW": 0.5, "RPBE": 0.49}, {"member": "Mo₃Si(110)", "rev-vdW-DF2": 0.41, "r²SCAN+rVV10": 0.43, "optB88-vdW": 0.4, "RPBE": 0.44}, {"member": "Mo₅Si₃(110)", "rev-vdW-DF2": 1.04, "r²SCAN+rVV10": 1.17, "optB88-vdW": 1.05, "RPBE": 1.11}, {"member": "NbSi₂(10-12)", "rev-vdW-DF2": 0.43, "r²SCAN+rVV10": 0.53, "optB88-vdW": 0.46, "RPBE": 0.58}, {"member": "Ni(111)", "rev-vdW-DF2": 0.97, "r²SCAN+rVV10": 1.07, "optB88-vdW": 0.99, "RPBE": 1.08}, {"member": "NiAl(100)", "note": "On the lowest proposed path DFT couldn't converge this step's saddle, so the barrier is only an estimate, which may be too high or too low.", "rev-vdW-DF2": 0.7, "r²SCAN+rVV10": 0.74, "optB88-vdW": 0.72, "RPBE": 1.04}, {"member": "NiAl(110)", "rev-vdW-DF2": 0.96, "r²SCAN+rVV10": 0.95, "optB88-vdW": 0.98, "RPBE": 1.24}, {"member": "NiSi(010)", "rev-vdW-DF2": 0.49, "r²SCAN+rVV10": 0.48, "optB88-vdW": 0.51, "RPBE": 0.62}, {"member": "NiSi(111)", "rev-vdW-DF2": 0.48, "r²SCAN+rVV10": 0.46, "optB88-vdW": 0.49, "RPBE": 0.68}, {"member": "NiSi₂(111)", "rev-vdW-DF2": 0.53, "r²SCAN+rVV10": 0.57, "optB88-vdW": 0.54, "RPBE": 0.57}, {"member": "Ni₂Al₃(10-11)", "rev-vdW-DF2": 1.27, "r²SCAN+rVV10": 1.28, "optB88-vdW": 1.31, "RPBE": 1.43}, {"member": "Pt(111)", "rev-vdW-DF2": 0.95, "r²SCAN+rVV10": 1.0, "optB88-vdW": 0.98, "RPBE": 1.01}, {"member": "PtSi(011)", "note": "COH* moves an atom of the slab by 0.8 Å, so it doesn't simply lie on the face as that was cut. The top moves an atom of the slab by 0.91 Å, so it doesn't simply lie on the face as that was cut.", "rev-vdW-DF2": 0.54, "r²SCAN+rVV10": 0.65, "optB88-vdW": 0.57, "RPBE": 0.67}, {"member": "Rh(100)", "rev-vdW-DF2": 0.95, "r²SCAN+rVV10": 1.03, "optB88-vdW": 0.97, "RPBE": 1.01}, {"member": "Rh(111)", "rev-vdW-DF2": 0.99, "r²SCAN+rVV10": 1.05, "optB88-vdW": 1.02, "RPBE": 1.05}, {"member": "Rh(211)", "rev-vdW-DF2": 0.3, "r²SCAN+rVV10": 0.35, "optB88-vdW": 0.3, "RPBE": 0.45}, {"member": "RhAl(110)", "rev-vdW-DF2": 0.82, "r²SCAN+rVV10": 0.9, "optB88-vdW": 0.85, "RPBE": 0.88}, {"member": "Ru(0001)", "rev-vdW-DF2": 1.0, "r²SCAN+rVV10": 1.03, "optB88-vdW": 1.05, "RPBE": 1.12}, {"member": "Ru(10-11)", "rev-vdW-DF2": 0.97, "r²SCAN+rVV10": 1.03, "optB88-vdW": 1.02, "RPBE": 1.04}, {"member": "Ru(10-15)", "rev-vdW-DF2": 0.37, "r²SCAN+rVV10": 0.42, "optB88-vdW": 0.37, "RPBE": 0.43}, {"member": "RuAl(100)", "rev-vdW-DF2": 0.86, "r²SCAN+rVV10": 0.91, "optB88-vdW": 0.92, "RPBE": 0.88}, {"member": "RuAl(110)", "rev-vdW-DF2": 0.86, "r²SCAN+rVV10": 0.95, "optB88-vdW": 0.89, "RPBE": 0.92}, {"member": "ScSi(010)", "rev-vdW-DF2": 0.51, "r²SCAN+rVV10": 0.62, "optB88-vdW": 0.58, "RPBE": 0.48}, {"member": "TaSi₂(10-12)", "rev-vdW-DF2": 0.47, "r²SCAN+rVV10": 0.5, "optB88-vdW": 0.48, "RPBE": 0.6}, {"member": "TiN(100)", "rev-vdW-DF2": 0.77, "r²SCAN+rVV10": 0.86, "optB88-vdW": 0.83, "RPBE": 0.91}, {"member": "Ti₅Si₃(0001)", "note": "COH* has no spin in r²SCAN+rVV10, which would make the slab a stronger magnet. Its energy includes rev-vdW-DF2's change with spin less the clean slab's, of -0.01 eV. COH* had the program's warning on its electronic state: unconfirmed state. CO* has no spin in r²SCAN+rVV10, which would make the slab a stronger magnet. Its energy includes rev-vdW-DF2's change with spin less the clean slab's, of -0.01 eV. CO* had the program's warning on its electronic state: unconfirmed state. H* has no spin in r²SCAN+rVV10, which would make the slab a stronger magnet. Its energy includes rev-vdW-DF2's change with spin less the clean slab's, of -0.03 eV. H* had the program's warning on its electronic state: changed order, unconfirmed state. The top has no spin in r²SCAN+rVV10, which would make the slab a stronger magnet. Its energy includes rev-vdW-DF2's change with spin less the clean slab's, of -0.02 eV. The top had the program's warning on its electronic state: unconfirmed state.", "rev-vdW-DF2": 0.3, "r²SCAN+rVV10": 0.36, "optB88-vdW": 0.33, "RPBE": 0.28}, {"member": "W(110)", "rev-vdW-DF2": 0.99, "r²SCAN+rVV10": 1.03, "optB88-vdW": 1.03, "RPBE": 1.09}, {"member": "ZrSi₂(021)", "rev-vdW-DF2": 0.49, "r²SCAN+rVV10": 0.63, "optB88-vdW": 0.49, "RPBE": 0.68}, {"member": "hexagonal MoSi₂(10-11)", "rev-vdW-DF2": 0.77, "r²SCAN+rVV10": 0.88, "optB88-vdW": 0.78, "RPBE": 0.81}, {"member": "tetragonal MoSi₂(110)", "rev-vdW-DF2": 0.91, "r²SCAN+rVV10": 1.06, "optB88-vdW": 0.96, "RPBE": 0.95}, {"member": "tetragonal MoSi₂(112)", "rev-vdW-DF2": 0.85, "r²SCAN+rVV10": 1.02, "optB88-vdW": 0.85, "RPBE": 0.88}, {"member": "tetragonal WSi₂(112)", "note": "The minimum just after the top lies 0.28 eV below the products apart, so the way back from there is that much higher.", "rev-vdW-DF2": 0.72, "r²SCAN+rVV10": 0.88, "optB88-vdW": 0.73, "RPBE": 0.72}, {"member": "β-Mo₂N(001)", "rev-vdW-DF2": 0.94, "r²SCAN+rVV10": 1.05, "optB88-vdW": 0.94, "RPBE": 0.93}, {"member": "γ-TiAl(110)", "rev-vdW-DF2": 0.7, "r²SCAN+rVV10": 0.79, "optB88-vdW": 0.73, "RPBE": 0.81}, {"member": "δ-Ni₂Si(100)", "rev-vdW-DF2": 0.49, "r²SCAN+rVV10": 0.61, "optB88-vdW": 0.53, "RPBE": 0.53}, {"member": "ε-TaN(10-11)", "rev-vdW-DF2": 0.5, "r²SCAN+rVV10": 0.58, "optB88-vdW": 0.54, "RPBE": 0.55}, {"member": "η₂-CuAl(001)", "rev-vdW-DF2": 0.73, "r²SCAN+rVV10": 0.88, "optB88-vdW": 0.74, "RPBE": 0.76}, {"member": "θ-CuAl₂(001)", "rev-vdW-DF2": 0.95, "r²SCAN+rVV10": 1.05, "optB88-vdW": 0.96, "RPBE": 1.22}, {"member": "θ-CuAl₂(101)", "rev-vdW-DF2": 0.49, "r²SCAN+rVV10": 0.63, "optB88-vdW": 0.51, "RPBE": 0.55}], "agreement": {"margin": 0.05, "all methods but RPBE": {"on_each_member's_sign": {"agree": 62, "disagree": 0}, "on_each_pair's_order": {"agree": 1502, "disagree": 23, "too_close_to_tell": 366}}, "all methods": {"on_each_member's_sign": {"agree": 62, "disagree": 0}, "on_each_pair's_order": {"agree": 1392, "disagree": 106, "too_close_to_tell": 393}}, "r²SCAN+rVV10 against rev-vdW-DF2": {"on_each_member's_sign": {"agree": 62, "disagree": 0}, "on_each_pair's_order": {"agree": 1537, "disagree": 13, "too_close_to_tell": 341}, "mean_difference": 0.0706, "mean_absolute_difference_as_percent_of_the_mean_size": 10.8, "mean_absolute_difference_in_changes_between_members_as_percent_of_their_mean_size": 20.1}, "optB88-vdW against rev-vdW-DF2": {"on_each_member's_sign": {"agree": 62, "disagree": 0}, "on_each_pair's_order": {"agree": 1586, "disagree": 0, "too_close_to_tell": 305}, "mean_difference": 0.0261, "mean_absolute_difference_as_percent_of_the_mean_size": 4.0, "mean_absolute_difference_in_changes_between_members_as_percent_of_their_mean_size": 9.2}, "RPBE against rev-vdW-DF2": {"on_each_member's_sign": {"agree": 62, "disagree": 0}, "on_each_pair's_order": {"agree": 1486, "disagree": 42, "too_close_to_tell": 363}, "mean_difference": 0.0861, "mean_absolute_difference_as_percent_of_the_mean_size": 13.3, "mean_absolute_difference_in_changes_between_members_as_percent_of_their_mean_size": 31.7}}}]}